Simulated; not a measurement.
{"formula": "ScHfRuGa", "space_group": "P4mm", "property": "Mössbauer parameters", "of": {"nucleus": "99Ru"}, "method": {"name": "r²SCAN", "program": "dft", "known_error": "In our tests its isomer shifts missed 11 measured ones by 0.06 mm/s on average, of a range of 1.9."}, "notes": ["The parameters are for atoms at rest. Velocities are for the γ ray of 89.4 keV. The coupling is eQVzz, for the excited level's tabulated quadrupole moment Q of +231 mb (Stone, IAEA, INDC(NDS)-0833, 2021).", "The isomer shift is against Ru metal, from the density at the nucleus by a straight line that is fitted to the measured shifts of 11 sites. Four of those are complex ions, which we calculated in salts of our own choice. We haven't compared this nucleus's calculated couplings with measured ones.", "Spin–orbit coupling is left out, which can move the gradients at and beside Hf. In our tests it moved some heavy elements' by next to nothing, and Bi's in Bi₂Se₃ by over half."], "values": {"sites": {"Ru": {"isomer_shift_mm_per_s": -0.07, "quadrupole_coupling_mm_per_s": 0.18, "Vzz_1e21_V_per_m2": 2.33, "asymmetry": 0, "Vzz_axis": "along c"}}}, "structure": {"cell": {"a": 3.264, "c": 6.586}, "sites": [["Sc", "1a", 0, 0, 0], ["Hf", "1a", 0, 0, 0.4769], ["Ru", "1b", 0.5, 0.5, 0.2463], ["Ga", "1b", 0.5, 0.5, 0.7394]], "relaxed_in": "r²SCAN", "starting_structure": "a calculated one from the Alexandria database"}, "ground_state": {"method": "r²SCAN", "program": "dft", "energy_above_hull_meV_per_atom": 93, "magnetic_order": "none"}, "notes_on_the_results": {"notes": ["By Löwdin's projections, Ru's d orbitals hold 7.41 electrons, and dxy + dx²−y² − (dxz + dyz)/2 − dz² is −0.02, with z along the axis of Vzz. These counts move charge from anions to cations, so they compare only between sites with like neighbours, and to about 0.03 electron. A positive imbalance makes Vzz more positive, but uneven p orbitals, which aren't counted, often outweigh it."]}, "run_times": {"this_property": ["r²SCAN single point with electric field gradients (4 atoms, 13,824 k-points): 33 s on 16 vCPUs (AMD EPYC).", "r²SCAN single point with electric field gradients (4 atoms, 5,776 k-points): 66 s on 4 vCPUs (Intel Xeon).", "r²SCAN single point (4 atoms, 2,800 k-points): 48 s on 4 vCPUs (Intel Xeon).", "Together these used 16 vCPU-minutes."]}}